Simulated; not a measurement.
{"formula": "BiCu3S3", "space_group": "P2_12_12_1", "property": "refractive index and optical absorption", "method": {"name": "r²SCAN by independent particles, moved to HSE06's gap, without excitons, local fields, phonons or spin–orbit coupling", "program": "dft", "known_error": "In our tests on 54 crystals with direct gaps over 1.2 eV, it missed the refractive index measured below the gap by 3% on average, while Abbe numbers were about a quarter too high, and absorption near the edge was often only half the measured."}, "notes": ["If p, d or f levels of Bi form a band edge, spin–orbit coupling mixes them, which can brighten a weak or forbidden transition, though not one that parity forbids.", "The onsets share the error of HSE06's gap. In our tests on 56 compounds of Tl, Pb or Bi, HSE06 without spin–orbit coupling missed the measured gap by 0.5 eV on average, and was usually too wide.", "Coordinates of k are in the reciprocal axes of the conventional cell.", "The remaining notes are on the crystal's structure and ground state.", "r²SCAN puts Cu's and Ag's filled d levels too high, so such a compound's gap is typically 0.6 to 1.1 eV too narrow, and can close.", "With spin–orbit coupling a gap in r²SCAN is usually too narrow, so it needn't be nearer the real one than the gap without."], "caution": "Some of these results are doubtful; see the notes after them.", "structure": {"cell": {"a": 6.659, "b": 7.73, "c": 10.46}, "sites": [["Bi", "4a", 0.1232, 0.1961, 0.263], ["Cu", "4a", 0.0256, 0.5599, 0.5417], ["Cu", "4a", 0.0645, 0.1734, 0.5962], ["Cu", "4a", 0.1282, 0.3637, 0.9145], ["S", "4a", 0.0932, 0.8088, 0.4271], ["S", "4a", 0.1019, 0.8271, 0.0585], ["S", "4a", 0.118, 0.5514, 0.7491]], "relaxed_in": "r²SCAN", "starting_structure": "a measured one from the Crystallography Open Database"}, "values": {"refractive_index_at_long_wavelengths": 3.04, "electronic_permittivity": 9.24, "refractive_index_at_589_nm": 3.68, "refractive_index_at_589_nm_by_polarisation": {"along a": 3.57, "along b": 3.6, "along c": 3.86}, "birefringence_at_long_wavelengths": 0.141, "birefringence_at_589_nm": 0.284, "abbe_number": null, "onset_of_direct_absorption_at_1_per_μm_eV": 2.02, "onset_above_band_gap_eV": 0.31, "onset_of_direct_absorption_at_10_per_μm_eV": 2.45, "direct_absorption_at_589_nm_per_μm": 3.7, "efficiency_of_an_ideal_solar_cell_0.5_μm_thick_by_direct_absorption_percent": 19.2}, "ground_state": {"method": "r²SCAN", "program": "dft", "energy_above_hull_meV_per_atom": 12, "magnetic_order": "none"}, "notes_on_the_results": {"notes": ["Every transition is moved up by 0.72 eV, which makes the least direct gap 1.86 eV, as in HSE06. The band gap in HSE06 is 1.71 eV, and without phonons nothing is absorbed between the two.", "The transition across r²SCAN's least direct gap, at a point near k = (0, 0.17, 0), is weak: its Kane energy 2|p|²/m is 0.03 eV, as a mean over polarisations (0.00 along a, 0.10 along b and 0.00 along c). The first transition at that point whose mean Kane energy is 1 eV or more lies 1.42 eV higher.", "The polarisations' onsets lie close together: their spread, from where one reaches 1 per μm to where all do, is 0.07 eV.", "Up to 9 eV, the mean ε₂, smoothed, has peaks of 13 at 3.7 eV and 8.5 at 6.6 eV.", "Light of 589 nm lies above the direct gap, so the index there is the real part of a complex one, which we haven't tested and which can change fast with the wavelength. The mean index rises by 0.4403 from 656 to 486 nm, for an Abbe number of 6.1, which doesn't count, since the crystal absorbs at or near those wavelengths.", "Sunlight (AM1.5G) offers 22.2 mA/cm² above the band gap of 1.71 eV, of which a film 500 nm thick on a mirror, with no reflection at its front, absorbs 14.9 by direct transitions. With only the radiative loss of a perfect absorber with that gap, a film's efficiency would be 19.2%.", "Spin–orbit coupling, which is left out, narrows the least direct gap by 0.45 eV, and may move the onsets by as much. The absorption at 589 nm could then be much stronger. A solar cell's efficiency could be far from this one.", "The remaining notes are on the crystal's structure and ground state.", "The ground state's band edges weren't searched for again with spin–orbit coupling, so its gap with that may be too wide."]}, "run_times": {"this_property": ["HSE06 single point with band energies (28 atoms, 36 k-points, bands at 9 k-points): 80 s on 32 vCPUs (AMD EPYC).", "r²SCAN single point with independent-particle optics, 2 runs (28 atoms, 72 k-points): 84 s (1 k-point for the optics, 39 empty bands) and 8.3 min (105 empty bands) on 16 vCPUs.", "Together these used 3.3 vCPU-hours."]}}